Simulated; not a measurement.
{"step": "CH2CH* → CH2* + CH*", "face": "IrSi(011)", "about": "Part of a network of reactions for the thermal atomic layer deposition of IrSi on itself. The slab was cut from the crystal at rev-vdW-DF2's lattice (a = 5.556, b = 3.295, c = 6.265 Å), and is 7.4 Å thick, with its lowest 50% of atoms held and Si outermost. In rev-vdW-DF2 it had the lowest surface energy, by only 1 to 3%, of 38 endings of 9 low-index faces that aren't polar, each in its smallest cell, at chemical potentials midway between those of the film's equilibria with its two neighbouring solids. In rev-vdW-DF2's tests of this slab with Cl, CO and an adatom, a finer k-mesh than the energies' moved an energy of adsorption by up to 0.03 eV (1.6%), and more held layers by 0.07 eV (4.1%), where the percentages are of those energies' mean size.", "method": "Plane-wave PAW DFT in our DFT code. rev-vdW-DF2 made the structures and vibrations, from starts that learned potentials proposed, and r²SCAN+rVV10, optB88-vdW and RPBE are single points on those structures. optB88-vdW is close kin to rev-vdW-DF2, so their agreement shows little, and RPBE has no dispersion, so it binds large fragments too weakly. A star marks what is adsorbed. Each fragment is alone in its cell on a clean face, where a film that grows is crowded and rough. Energies are electronic, with no zero-point energy unless they say so. The slab is Ir48Si48, with its lowest 48 atoms held, in a cell of 1.57 nm² by 22.5 Å, with a dipole correction. Its k-mesh is 2×2 shifted for structures and 2×2 shifted for energies, which are extrapolated from a Gaussian smearing of 0.2 eV. Each energy had a search for lower electronic states. rev-vdW-DF2's also tested for a magnet, and the other methods have spin only where it found one. Wavenumbers are with the slab held still, so by the reduced mass the stretch of a bond to one of its atoms is too low, by up to about half where that atom is much the lighter. Reactants and products are each at their lowest found, and apart, from runs that aren't among those timed here. Atoms count as bonded within 1.22 times the sum of their covalent radii plus 0.1 Å, and hollows of different stacking aren't told apart.", "search": "The learned potential PET-MAD began 18 scans and 40 guesses with the bonds half made, and refined the lowest, which it also tried at 24 other places. Another learned potential climbed from 32 copies of the lowest tops. DFT tried 2 of the lowest paths, and a lower one may exist. Moves between sites and conformers are taken to be faster than the step. One calculator jumped between all these structures, which is the likely cause of any warning on its trajectory's energy.", "known_errors": ["Against 15 barriers of small molecules on Ru, Rh, Ir and NiAl, derived from measurements (three are those of functionals that match molecular beams, one of them RPBE), the mean absolute error was 0.41 eV (46% of the mean size) in rev-vdW-DF2, 0.50 (55%) in r²SCAN+rVV10, 0.35 (39%) in optB88-vdW and 0.16 (18%) in RPBE. On average rev-vdW-DF2 put the 7 from the gas 0.56 eV (77%) too low, the 5 splittings on the surface 0.29 eV (31%) too low and the 3 recombinations 0.28 eV (22%) too high. In rev-vdW-DF2, 29 differences between them of over 0.2 eV (0.87 on average) were 58% off, and 86% had the right sign. So rev-vdW-DF2 missed our pass mark (0.2 eV and 25%, with differences under 50% off and 85% right in sign). RPBE met it. Trends between faces are barely tested. No measured case had a halogen, a precursor or a large ligand, or was on Mo or a silicide.", "A random 162 steps were searched again on PET-MAD alone, about three times as hard and from another seed. In rev-vdW-DF2 its top was over 0.1 eV lower (about 14% of a typical barrier) in 24, and that much higher in 11. Only 10 of the lower ones were converged saddles that lead to the products, and those were at most 0.5 eV lower.", "As a test of the program alone, VASP made r²SCAN+rVV10 single points on the same structures for 1099 steps of smaller fragments without spin. Its barriers differed from our DFT code's by a mean 0.004 eV (0.6% of their mean size), and by at most 0.03."], "outcome": "The top is a saddle that was converged on DFT's forces, with a negative curvature along its mode. DFT relaxations from its two sides gave the structures before and after it. Those could stop at 0.05 eV/Å, so either may be a shelf and no true minimum.", "top_above_the_reactants_eV": {"rev-vdW-DF2": 1.51, "r²SCAN+rVV10": 1.6, "optB88-vdW": 1.51, "RPBE": 1.63, "range": "0.12 eV, 8% of their mean size (0.09 eV without RPBE)"}, "reaction_energy_eV": {"rev-vdW-DF2": 0.85, "r²SCAN+rVV10": 0.84, "optB88-vdW": 0.9, "RPBE": 1.01, "range": "0.17 eV, 19% of their mean size (0.06 eV without RPBE)", "signs": "agree"}, "rates": {"about": "By transition-state theory, at kT/h over the highest in free energy of the top and the two sides, with no tunnelling, diffusion or count of equivalent paths. Where two fragments meet, a constant is per site, and is to be multiplied by both coverages. The adsorbate's atoms vibrate harmonically on a rigid slab, with imaginary modes and those under 50 cm⁻¹ raised to that, which understates the entropy of what is loosely bound.", "°C": [200, 300, 400], "forward": {"rev-vdW-DF2_zero_point_change_to_the_top_eV": -0.07, "rev-vdW-DF2_prefactor_over_the_top_at_300_°C_per_s": "7.4e+12", "log10_rate_constant_per_s": {"rev-vdW-DF2": [-2.5, 0.2, 2.1], "r²SCAN+rVV10": [-3.5, -0.6, 1.5], "optB88-vdW": [-2.5, 0.2, 2.2], "RPBE": [-3.8, -0.8, 1.3], "range": [1.3, 1.0, 0.9], "range_without_RPBE": [1.0, 0.8, 0.7]}}, "backward": {"rev-vdW-DF2_zero_point_change_to_the_top_eV": -0.01, "rev-vdW-DF2_prefactor_over_the_top_at_300_°C_per_s": "6.9e+12", "log10_rate_constant_per_s": {"rev-vdW-DF2": [5.9, 7.1, 8.0], "r²SCAN+rVV10": [4.8, 6.2, 7.2], "optB88-vdW": [6.5, 7.6, 8.4], "RPBE": [6.3, 7.5, 8.3], "range": [1.7, 1.4, 1.2], "range_without_RPBE": [1.7, 1.4, 1.2]}}}, "in_rev-vdW-DF2": {"apart": {"CH2CH*": "C to 1 Ir and 1 Si; C to 1 Si", "CH2*": "C to 1 Ir and 1 Si", "CH*": "C to 2 Ir and 1 Si"}, "along_the_path": {"before": {"eV_against_the_top_on_the_structures_mesh": -0.95, "parting_C1–C3_Å": 1.43, "bonded": "C to 1 Ir and 1 Si; C to 1 Ir"}, "top": {"eV_against_the_top_on_the_structures_mesh": 0.0, "parting_C1–C3_Å": 1.99, "bonded": "C to 2 Ir and 1 Si; C to 1 Ir and 1 Si"}, "after": {"eV_against_the_top_on_the_structures_mesh": -0.49, "parting_C1–C3_Å": 2.7, "bonded": "C to 2 Ir and 1 Si; C to 1 Ir and 1 Si"}}, "at_the_top": {"bonds_to_the_slab_Å": {"C1–Si(s)": [1.83], "C1–Ir(s)": [2.06, 2.48], "C3–Si(s)": [1.91], "C3–Ir(s)": [2.25]}, "own_bonds_Å": {"C1–H2": 1.09, "C3–H4": 1.09, "C3–H5": 1.1}, "bader_charge_e": -1.42, "bader_charges_e": {"C1": -0.92, "H2": 0.09, "C3": -0.74, "H4": 0.06, "H5": 0.08}, "work_function_eV": {"clean": 4.95, "with_it": 4.7}, "d_band_centre_of_the_bonded_atoms_when_clean_eV": -2.11, "largest_move_of_a_slab_atom_Å": 0.37, "wavenumbers_cm-1": "451i 257 299 476 517 633 701 771 856 911 957 1308 2971 3053 3075", "structure_Å": "C1 0.00 0.00 0.94; H2 -0.40 0.70 1.69; C3 -1.16 -1.57 1.32; H4 -2.09 -1.23 1.77; H5 -0.35 -1.75 2.05; Ir(s) -0.87 -0.76 -0.76; Ir(s) 0.66 1.77 -0.66; Si(s) 1.61 -0.57 0.27; Si(s) -1.12 -3.06 0.13"}}, "run_times": ["a search for a fragment's poses with the learned potential PET-MAD (101 atoms): 170 s on 16 vCPUs (Intel Xeon).", "a search for a step's saddles with the learned potential PET-MAD (101 atoms): 833 s on 16 vCPUs (AMD EPYC).", "rev-vdW-DF2 search for a saddle and its ends in our DFT code, with the learned potential PET-MAD choosing the steps (101 atoms): 1,517 s on 16 vCPUs (Intel Xeon).", "rev-vdW-DF2 relaxation of a slab in our DFT code (96 atoms): 55 s on 16 vCPUs (AMD EPYC).", "rev-vdW-DF2 single point on a slab in our DFT code, with a search for lower electronic states, 3 runs (96 to 101 atoms): 24 to 493 s each on 16 vCPUs (AMD EPYC, Intel Xeon).", "r²SCAN+rVV10 single point on a slab in our DFT code, with a search for lower electronic states, 2 runs (96 to 101 atoms): 126 to 132 s each on 16 vCPUs (AMD EPYC).", "optB88-vdW single point on a slab in our DFT code, with a search for lower electronic states, 2 runs (96 to 101 atoms): 24 to 39 s each on 16 vCPUs (AMD EPYC).", "RPBE single point on a slab in our DFT code, with a search for lower electronic states, 2 runs (96 to 101 atoms): 22 to 67 s each on 16 vCPUs (AMD EPYC, Intel Xeon).", "searches for saddles and their ends with a learned potential, and not DFT (101 atoms): 23 s on one shared H100.", "rev-vdW-DF2 force constants of an adsorbate by finite differences in our DFT code (101 atoms): 527 s on 16 vCPUs (AMD EPYC)."]}